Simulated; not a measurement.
{"formula": "PmSm4N5", "space_group": "I4", "property": "refractive index and optical absorption", "method": {"name": "r²SCAN by independent particles, moved to HSE06's gap, without excitons, local fields, phonons or spin–orbit coupling", "program": "our DFT code", "known_error": "We have no test with 4f electrons held in the core, and in our tests on 54 other crystals with direct gaps over 1.2 eV, it missed the refractive index measured below the gap by 3% on average."}, "notes": ["The onsets share the error of HSE06's gap. In our tests on six semiconductors with 4f electrons in the core, HSE06's gap was narrower than the measured one, mostly an edge of absorption, by 0.35 eV on average and by up to 0.6.", "Coordinates of k are in the reciprocal axes of the conventional cell.", "The remaining notes are on the crystal's structure and ground state.", "The crystal's structure is within 0.1 Å of space group I4/m.", "Pm and Sm are calculated as trivalent, with their 4f electrons held in the core, so those moments and levels are left out. Their PAW files are pslibrary's, regenerated with an added f projector that was set by agreement with VASP.", "Sm's empty 4f level may really lie below the conduction band, and narrow the gap."], "caution": "Some of these results are doubtful; see the notes after them.", "values": {"refractive_index_at_long_wavelengths": 3.5, "electronic_permittivity": 12.3, "refractive_index_at_589_nm": 2.76, "refractive_index_at_589_nm_by_polarisation": {"across c": 2.75, "along c": 2.79}, "birefringence_at_long_wavelengths": 0.119, "birefringence_at_589_nm": 0.033, "abbe_number": null, "onset_of_direct_absorption_at_1_per_μm_eV": 0.86, "onset_above_band_gap_eV": 0.21, "onset_of_direct_absorption_at_10_per_μm_eV": 0.99, "direct_absorption_at_589_nm_per_μm": 24, "efficiency_of_an_ideal_solar_cell_0.5_μm_thick_by_direct_absorption_percent": 18.2}, "structure": {"cell": {"a": 8.004, "c": 5.066}, "sites": [["Pm", "2a", 0, 0, 0], ["Sm", "8c", 0.0999, 0.3003, 0.4998], ["N", "2a", 0, 0, 0.5053], ["N", "8c", 0.1005, 0.3014, 0.0061]], "relaxed_in": "r²SCAN", "starting_structure": "a calculated one from the Alexandria database"}, "ground_state": {"method": "r²SCAN", "program": "our DFT code", "energy_above_hull_meV_per_atom": 0, "magnetic_order_without_4f_moments": "none"}, "notes_on_the_results": {"notes": ["Every transition is moved up by 0.51 eV, which makes the least direct gap 0.86 eV, as in HSE06. The band gap in HSE06 is 0.66 eV, and without phonons nothing is absorbed between the two.", "The transition across r²SCAN's least direct gap, at the zone-boundary point k = (1, 0, 0), is allowed: its Kane energy 2|p|²/m is 2.71 eV, as a mean over polarisations (4.1 across c and 0.00 along c). That is summed over the 2 transitions within about 0.03 eV of the lowest.", "The polarisations' onsets lie close together: their spread, from where one reaches 1 per μm to where all do, is 0.06 eV.", "Up to 8 eV, the mean ε₂, smoothed by 0.1 eV, has a peak of 9.7 at 1.2 eV.", "Light of 589 nm lies above the direct gap, so the index there is the real part of a complex one, which we haven't tested and which can change fast with the wavelength. The mean index doesn't rise from 656 nm to 486, where it is 2.86 and 2.63, so it has no Abbe number.", "Sunlight (AM1.5G) offers 61.1 mA/cm² above the band gap of 0.66 eV, of which a film 500 nm thick on a mirror, with no reflection at its front, absorbs 52.1 by direct transitions. With only the radiative loss of a perfect absorber with that gap, a film's efficiency would be 18.2%. That is as uncertain as the absorption near the edge.", "The shift exceeds the gap that it corrects, so the strength of the absorption near the edge is uncertain. The 4f electrons of Pm and Sm are held in the core, so every transition from or to them is missing, and the real crystal can absorb light below these onsets.", "The remaining notes are on the crystal's structure and ground state.", "In r²SCAN, a gap as narrow as this crystal's is often half the real one, or less."]}, "run_times": {"this_property": ["Our DFT code, HSE06 single point with band energies, 2 runs (10 atoms, 6×6×6 k-mesh, bands at 3 k-points): 4.3 to 6.8 min each on 16 vCPUs (Intel Xeon).", "Our DFT code, r²SCAN single point with independent-particle optics (10 atoms, 256 k-points, 128-point k-mesh for the optics, 99 bands, k·p interpolation between the k-points): 81 s on 4 vCPUs (Intel Xeon).", "Our DFT code, r²SCAN single point with independent-particle optics (10 atoms, 256 k-points, 1 k-point for the optics, 38 empty bands): 33 s on 4 vCPUs (Intel Xeon).", "Together these used 3.1 vCPU-hours."]}}